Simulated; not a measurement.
{"formula": "Zr6O11", "space_group": "Pmm2", "property": "elastic stiffness", "method": {"name": "r²SCAN, from the stresses under strains of about 1% with the atoms relaxed, at 0 K", "program": "dft", "known_error": "In our tests of r²SCAN on semiconductors and insulators without moments, the bulk modulus was typically 6% from the measured one (167 crystals), and the shear modulus 4%, mostly too high (57)."}, "notes": ["The constants are the independent ones, in Voigt's notation, with x along a and y in the plane of a and b.", "The first three moduli are a polycrystal's, as Hill's means of Reuss's and Voigt's bounds, and they give the sound speeds and the Debye temperature. The hydrostatic bulk modulus is a single crystal's, in the limit of zero pressure. The minimum conductivity is Cahill's estimate of what vibrations alone would carry in the same solid fully disordered, at high temperature, and isn't the crystal's.", "An elastically stable crystal can still have unstable vibrations."], "caution": "Some of these results are doubtful; see the notes after them.", "values": {"bulk_modulus_GPa": 173, "shear_modulus_GPa": 58.0, "young_modulus_GPa": 156, "poisson_ratio": 0.35, "elastically_stable": true, "elastic_constants_GPa": {"C11": 332, "C12": 185, "C13": 59.3, "C22": 371, "C23": 67.9, "C33": 280, "C44": 11.2, "C55": 27.2, "C66": 153}, "density_g_per_cm3": 5.95, "hydrostatic_bulk_modulus_GPa": 168, "bulk_modulus_bounds_GPa": [168, 179], "shear_modulus_bounds_GPa": [32.9, 83.0], "universal_anisotropy_index": 7.7, "bulk_over_shear_modulus": 2.99, "young_moduli_along_x_y_z_GPa": [237, 264, 265], "linear_compressibilities_along_x_y_z_per_TPa": [1.79, 1.28, 2.88], "longitudinal_sound_speed_km_per_s": 6.49, "transverse_sound_speed_km_per_s": 3.12, "mean_sound_speed_km_per_s": 3.51, "debye_temperature_K": 458, "minimum_lattice_thermal_conductivity_W_per_m_K": 1.4}, "structure": {"cell": {"a": 3.587, "b": 3.604, "c": 15.612}, "sites": [["Zr", "1a", 0, 0, 0], ["Zr", "1a", 0, 0, 0.3313], ["Zr", "1a", 0, 0, 0.6645], ["Zr", "1d", 0.5, 0.5, 0.1665], ["Zr", "1d", 0.5, 0.5, 0.4969], ["Zr", "1d", 0.5, 0.5, 0.8319], ["O", "1b", 0, 0.5, 0.0655], ["O", "1b", 0, 0.5, 0.2337], ["O", "1b", 0, 0.5, 0.3972], ["O", "1b", 0, 0.5, 0.5641], ["O", "1b", 0, 0.5, 0.7311], ["O", "1b", 0, 0.5, 0.8984], ["O", "1c", 0.5, 0, 0.1046], ["O", "1c", 0.5, 0, 0.4311], ["O", "1c", 0.5, 0, 0.5989], ["O", "1c", 0.5, 0, 0.7669], ["O", "1c", 0.5, 0, 0.9351]], "relaxed_in": "r²SCAN", "starting_structure": "a calculated one from the Alexandria database"}, "ground_state": {"method": "r²SCAN", "program": "dft", "energy_above_hull_meV_per_atom": 82, "magnetic_order": "none"}, "notes_on_the_results": {"notes": ["The crystal is so anisotropic that its polycrystal's shear modulus, and what follows from that, is only a rough guide.", "The remaining notes are on the crystal's structure and ground state.", "Learned potentials relaxed some other structures of this formula and put them higher, and DFT didn't calculate them, so one may still be lower.", "At its size, the gap in r²SCAN is typically 20 to 40% too narrow, by our tests, and can be under half the real one."]}, "run_times": {"this_property": ["r²SCAN relaxation in a fixed cell for the elastic constants, 6 runs (17 atoms, 252 k-points): from 14 s (2 steps) to 48 s (9 steps) on 16 vCPUs (AMD EPYC), summing to 3.9 min.", "r²SCAN relaxation in a fixed cell for the elastic constants (17 atoms, 252 k-points, 6 steps): 5 s on one H100 GPU.", "r²SCAN single point for the elastic constants (17 atoms, 252 k-points): 31 s on 4 vCPUs (Intel Xeon 6975P-C).", "Together these used 64 vCPU-minutes and 5 s of an H100."]}}